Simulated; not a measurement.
{"property": "hyperfine couplings of a paramagnetic defect, as ESR and ENDOR would see them", "host": "monoclinic HfO₂", "formula": "HfO2", "defect": "La on a site of Hf", "symbol": "La_Hf", "charge": 0, "spin_S": "1/2", "method": "Every coupling is calculated by DFT, and not measured, in the plane-wave PAW program VASP 6.6.1 (a patched build), with the tensors as in Szász, Hornos, Marsman and Gali (Phys. Rev. B 88, 075202). Each is under its method's name: the screened hybrid HSE06; DD-PBE0, an unscreened hybrid with a share of 1/ε∞ = 0.22 of exact exchange (with ε∞ from r²SCAN in our DFT code); the meta-GGA r²SCAN; or the GGA PBEsol. With less exact exchange a trapped carrier tends to spread further. The cell has 144 sites, on r²SCAN's lattice from our DFT code, with the Γ point alone, a cutoff of 400 eV and the PAW files Hf_sv, La_GW and O. The starting structure and the spin came from an earlier search over sites, shapes and spins, in r²SCAN and HSE06 in our DFT code. HSE06 relaxed it at that spin, aiming at forces under 0.05 eV/Å. Each method was then made self-consistent at that one structure and spin, from HSE06's orbitals. The contact term includes VASP's perturbative term for the core's polarisation at O, which VASP finds with a GGA's potential in every method. It leaves out the frozen core's polarisation at Hf and La. No quadrupole coupling is given for La and Hf, as the field gradient there depends too much on the PAW file or on spin–orbit coupling. The calculation is scalar-relativistic, with no spin–orbit coupling, and so has no g shift and no orbital term. It has no vibrations either. Nuclear spins, moments and abundances are from EasySpin's table, after Stone (IAEA INDC(NDS)-0658 and 0650).", "lab_check": "For nuclei other than transition-metal guests' own, the method passed its check against 73 measured couplings of 45 centres: HSE06's median error in a coupling's size was 7%, with 65 within 30%. DD-PBE0's was 7%, r²SCAN's 10% and PBEsol's 19%. HSE06's median error in 16 measured quadrupole couplings' sizes was 8%, and 58 of 71 centres had the point group of their source's model. Signs weren't checked, and many of the measured values were read from abstracts or from others' tables. Another 8 measured centres have no finished calculation.", "known_error": "In tests in HSE06 on a few centres, the largest coupling of the atom with the most spin changed by up to 7% in a cell twice as large (5 centres, in SiC, AlN, Si₃N₄ and HfO₂), by up to 3% with a higher cutoff and finer grids (9 centres), and by under 1% when relaxed further (10). In the first two of those tests, weaker couplings changed by up to 11% and 6%. All of those were at the Γ point. For five more centres in smaller cells of InGaZnO₄, In₂O₃ and ZnO, three of them at a mean-value point, the higher cutoff and finer grids changed none by over 4%. In narrower gaps the spin reaches further, and the errors are larger: for Se⁺ in Si, in PBEsol, 512 sites on a mesh changed the nearest Si's coupling by about 20%, and a weaker one by over a factor of two. Each PAW file was tested on a few small radicals or free ions, against all-electron X2C in PySCF in the same functional, with the coupling's operator by our own code. Each isotope below has VASP's error in a for the worst test with s-like spin, and for the worst with pure p or d spin, whose a comes from polarisation alone, where there was such a test. Those errors are percentages of the all-electron HSE06 value, and a positive one lies on the side away from zero. With p or d spin, much of r²SCAN's and PBEsol's difference from HSE06 in a is this error in the core's treatment, so b and the atoms' spins compare the functionals more fairly. The field gradients weren't tested in that way. Quadrupole couplings of B, Zn, Ga, Ge and In may be somewhat off. Searching 61 defects again, with three times the random moves, found a lower state at 7 of their 183 stable charges (4%).", "definitions": "Couplings are for H = S·A·I, with the state's whole spin S, and include the sign of the isotope's magnetic moment. The isotropic part a is the contact term. The axial part b is half of the dipolar principal value of largest size, so an axial tensor has a + 2b along its axis and a − b across it. At g = 2, 28.0 MHz splits a line by 1 mT. Vzz is the electric field gradient's principal value of largest size, and η is |Vxx − Vyy|/|Vzz|. In the methods other than HSE06, b and Vzz are from the principal values whose axes lie nearest to HSE06's. An atom's spin is the net spin, in electrons, of all the space that is nearer to it than to any other atom, so a vacancy's is shared among its neighbours. The parts by angular momentum are those within its PAW sphere, which misses much of a diffuse orbital and can take in some of a neighbour's. Places are in Å from the defect's middle. They and the axes are in the Cartesian frame of the primitive cell below. A small v is a vacancy.", "structure_in_HSE06": {"in_words": "One La lies on a 7-fold site of Hf, with 7 O at 2.24 to 2.44 Å.", "atoms_as_element_x_y_z_spin": ["La 0.00 0.00 0.00 0.02", "O -1.10 1.81 0.71 0.00", "O 0.90 -1.51 1.51 0.00", "O -2.10 -0.99 -0.44 0.49", "O -0.70 0.77 -2.13 0.01", "O 1.32 -1.57 -1.30 0.00", "O 1.74 1.28 -1.11 0.01", "O 1.29 1.20 1.68 0.01", "O -3.97 -1.38 -1.30 0.45"]}, "spin_on_all_atoms_by_element": {"HSE06": {"Hf": -0.03, "La": 0.02, "O": 1.0}, "DD-PBE0": {"Hf": -0.03, "La": 0.02, "O": 1.0}, "r²SCAN": {"Hf": -0.03, "La": 0.03, "O": 1.0}, "PBEsol": {"Hf": -0.02, "La": 0.03, "O": 0.99}}, "isotopes": {"¹³⁹La": {"I": "7/2", "γ/2π_MHz/T": 6.061, "Q_barn": 0.2, "natural_abundance_percent": 99.91, "tests_on_radicals": {"with pure d spin": "none", "with s-like spin": {"all_electron_a_in_HSE06_MHz": 2920, "VASP's_error_percent": {"HSE06": -8, "r²SCAN": -11, "PBEsol": -17}}, "VASP's_error_in_b_in_HSE06_percent": -2}}, "¹⁷O": {"I": "5/2", "γ/2π_MHz/T": -5.774, "Q_barn": -0.0256, "natural_abundance_percent": 0.038, "tests_on_radicals": {"with s-like spin": {"all_electron_a_in_HSE06_MHz": -275, "VASP's_error_percent": {"HSE06": 3, "r²SCAN": 15, "PBEsol": 6}}, "with pure p spin": {"all_electron_a_in_HSE06_MHz": -58.8, "VASP's_error_percent": {"HSE06": 5, "r²SCAN": 69, "PBEsol": 19}}, "VASP's_error_in_b_in_HSE06_percent": 2}}, "¹⁷⁷Hf": {"I": "7/2", "γ/2π_MHz/T": 1.728, "Q_barn": 3.37, "natural_abundance_percent": 18.6, "tests_on_radicals": {"with pure d spin": "none", "with s-like spin": {"all_electron_a_in_HSE06_MHz": 511, "VASP's_error_percent": {"HSE06": 10, "r²SCAN": 10, "PBEsol": 12}}, "VASP's_error_in_b_in_HSE06_percent": -7}}}, "about_the_shells": "No symmetry was imposed on the runs. The approximate point group has those of the crystal's operations that keep the nearby atoms within 0.07 Å (0.2 Å in a flexible network, if its bonds match), and the main spins and their couplings within 15%, in HSE06 or on a mesh if one was run. Spins and tensors are averaged over it, since the supercell and its k-point often have less symmetry than the defect. Where they split like nuclei by more than that, the group found is too low. A shell is the nuclei of one element that lie about as far from the defect's middle and whose principal values match within about 5% of the largest, by symmetry or by chance. Its values are their mean, and its place, neighbours and axis are those of one of them. Only the defect's own atoms, those with the most spin and the most strongly coupled are given, and none that lies nearly as close to the defect's image in the next cell. The values are for one frozen structure, whose spin can be gathered on fewer atoms than ESR finds. A real centre that hops or tunnels between like distortions shows their average, and one on another of the host's sites may differ.", "approximate_point_group": "C1", "shells": [{"nucleus": "¹³⁹La", "count": 1, "role": "the defect's own", "place_Å": "0.00 0.00 0.00", "from_the_nearest_atom_with_the_most_spin_Å": 2.36, "neighbours": "7 O at 2.24 to 2.44 Å", "spin_on_each_atom": {"HSE06": 0.024, "DD-PBE0": 0.024, "r²SCAN": 0.025, "PBEsol": 0.028}, "spin_in_its_sphere_in_HSE06": {"s": 0.003, "p": 0.016, "d": 0.003, "f": 0.003}, "isotropic_a_MHz": {"HSE06": 129, "DD-PBE0": 128, "r²SCAN": 144, "PBEsol": 98.2}, "axial_b_MHz": {"HSE06": 40.8, "DD-PBE0": 41.2, "r²SCAN": 45.0, "PBEsol": 48.2}, "principal_values_in_HSE06_MHz": [211, 88.7, 88.1], "axis_of_b_in_HSE06": "0.86 0.47 0.19"}, {"nucleus": "¹⁷O", "count": 1, "place_Å": "-3.97 -1.38 -1.30", "from_the_nearest_atom_with_the_most_spin_Å": 2.1, "neighbours": "1 O at 2.10 Å and 4 Hf at 2.19 to 2.46 Å", "spin_on_each_atom": {"HSE06": 0.451, "DD-PBE0": 0.448, "r²SCAN": 0.425, "PBEsol": 0.39}, "spin_in_its_sphere_in_HSE06": {"s": 0.012, "p": 0.387}, "isotropic_a_MHz": {"HSE06": -75.2, "DD-PBE0": -72.0, "r²SCAN": -93.2, "PBEsol": -52.7}, "core's_part_of_a_in_HSE06_MHz": 63.0, "axial_b_MHz": {"HSE06": -73.5, "DD-PBE0": -73.0, "r²SCAN": -69.3, "PBEsol": -61.4}, "principal_values_in_HSE06_MHz": [-222, -2.19, -1.17], "axis_of_b_in_HSE06": "0.90 0.04 0.44", "quadrupole_coupling_eQVzz/h_MHz": {"HSE06": -7.12, "DD-PBE0": -7.06, "r²SCAN": -6.48, "PBEsol": -5.63}, "η_in_HSE06": 0.06}, {"nucleus": "¹⁷O", "count": 1, "role": "the one with the most spin in HSE06", "place_Å": "-2.10 -0.99 -0.44", "neighbours": "2 Hf at 2.04 to 2.10 Å, 1 O at 2.10 Å and 1 La at 2.36 Å", "spin_on_each_atom": {"HSE06": 0.488, "DD-PBE0": 0.483, "r²SCAN": 0.46, "PBEsol": 0.416}, "spin_in_its_sphere_in_HSE06": {"s": 0.01, "p": 0.426}, "isotropic_a_MHz": {"HSE06": -56.0, "DD-PBE0": -52.7, "r²SCAN": -76.9, "PBEsol": -35.2}, "core's_part_of_a_in_HSE06_MHz": 69.6, "axial_b_MHz": {"HSE06": -81.0, "DD-PBE0": -80.2, "r²SCAN": -76.7, "PBEsol": -66.8}, "principal_values_in_HSE06_MHz": [-218, 25.7, 24.2], "axis_of_b_in_HSE06": "0.91 0.17 0.37", "quadrupole_coupling_eQVzz/h_MHz": {"HSE06": -8.18, "DD-PBE0": -8.07, "r²SCAN": -7.37, "PBEsol": -6.3}, "η_in_HSE06": 0.33}, {"nucleus": "¹⁷⁷Hf", "count": 1, "place_Å": "-2.39 -0.27 -2.39", "from_the_nearest_atom_with_the_most_spin_Å": 2.1, "neighbours": "7 O at 2.00 to 2.30 Å", "spin_on_each_atom": {"HSE06": -0.013, "DD-PBE0": -0.012, "r²SCAN": -0.012, "PBEsol": -0.009}, "spin_in_its_sphere_in_HSE06": {"s": -0.001, "d": -0.013}, "isotropic_a_MHz": {"HSE06": -23.7, "DD-PBE0": -22.7, "r²SCAN": -19.8, "PBEsol": -15.2}, "axial_b_MHz": {"HSE06": -1.11, "DD-PBE0": -1.09, "r²SCAN": -1.07, "PBEsol": -0.99}, "principal_values_in_HSE06_MHz": [-26.0, -23.6, -21.6]}, {"nucleus": "¹⁷⁷Hf", "count": 1, "place_Å": "-2.84 -2.63 0.50", "from_the_nearest_atom_with_the_most_spin_Å": 2.04, "neighbours": "7 O at 2.02 to 2.46 Å", "spin_on_each_atom": {"HSE06": -0.014, "DD-PBE0": -0.014, "r²SCAN": -0.012, "PBEsol": -0.009}, "spin_in_its_sphere_in_HSE06": {"s": -0.001, "p": -0.001, "d": -0.014}, "isotropic_a_MHz": {"HSE06": -22.6, "DD-PBE0": -21.7, "r²SCAN": -19.0, "PBEsol": -14.4}, "axial_b_MHz": {"HSE06": -0.97, "DD-PBE0": -0.94, "r²SCAN": -0.82, "PBEsol": -0.67}, "principal_values_in_HSE06_MHz": [-24.6, -22.1, -21.2], "axis_of_b_in_HSE06": "0.32 -0.52 0.80"}, {"nucleus": "¹⁷⁷Hf", "count": 1, "place_Å": "-4.58 -2.96 -2.69", "from_the_nearest_atom_with_the_most_spin_Å": 3.89, "neighbours": "7 O at 2.02 to 2.29 Å", "spin_on_each_atom": {"HSE06": 0.005, "DD-PBE0": 0.005, "r²SCAN": 0.004, "PBEsol": 0.006}, "spin_in_its_sphere_in_HSE06": {"p": 0.001, "d": 0.002}, "isotropic_a_MHz": {"HSE06": 3.53, "DD-PBE0": 3.49, "r²SCAN": 1.05, "PBEsol": 0.34}, "axial_b_MHz": {"HSE06": 3.16, "DD-PBE0": 3.2, "r²SCAN": 3.18, "PBEsol": 3.39}, "principal_values_in_HSE06_MHz": [9.84, 0.44, 0.3], "axis_of_b_in_HSE06": "0.08 0.66 0.75"}, {"nucleus": "¹⁷⁷Hf", "count": 1, "place_Å": "-4.98 0.14 -0.04", "from_the_nearest_atom_with_the_most_spin_Å": 3.12, "neighbours": "7 O at 2.03 to 2.22 Å", "spin_on_each_atom": {"HSE06": -0.004, "DD-PBE0": -0.004, "r²SCAN": -0.004, "PBEsol": -0.003}, "spin_in_its_sphere_in_HSE06": {"d": -0.003}, "isotropic_a_MHz": {"HSE06": -7.31, "DD-PBE0": -7.14, "r²SCAN": -7.63, "PBEsol": -6.7}, "axial_b_MHz": {"HSE06": -0.32, "DD-PBE0": -0.3, "r²SCAN": -0.33, "PBEsol": -0.23}, "principal_values_in_HSE06_MHz": [-7.94, -7.05, -6.93], "axis_of_b_in_HSE06": "-0.56 0.68 0.48"}, {"nucleus": "¹⁷O", "count": 1, "place_Å": "-6.26 -1.82 -2.93", "from_the_nearest_atom_with_the_most_spin_Å": 4.93, "neighbours": "3 Hf at 2.05 to 2.14 Å", "spin_on_each_atom": {"HSE06": 0.014, "DD-PBE0": 0.015, "r²SCAN": 0.019, "PBEsol": 0.025}, "spin_in_its_sphere_in_HSE06": {"p": 0.012}, "isotropic_a_MHz": {"HSE06": -2.2, "DD-PBE0": -2.1, "r²SCAN": -3.3, "PBEsol": -1.34}, "core's_part_of_a_in_HSE06_MHz": 2.04, "axial_b_MHz": {"HSE06": -2.6, "DD-PBE0": -2.69, "r²SCAN": -3.4, "PBEsol": -4.0}, "principal_values_in_HSE06_MHz": [-7.4, 0.45, 0.36], "axis_of_b_in_HSE06": "0.69 0.44 0.58", "quadrupole_coupling_eQVzz/h_MHz": {"HSE06": 0.8, "DD-PBE0": 0.76, "r²SCAN": 0.59, "PBEsol": 0.58}, "η_in_HSE06": 0.83}], "agreement_between_methods": {"about": "Each is against HSE06. The overlap is 1 − Σ|s − s′|/Σ(|s| + |s′|) over all atoms, and is 1 where their spins are the same. The counts and the mean are over the shells above that have a principal value of 5 MHz or more in HSE06, and the mean is of the changes' sizes, in the principal value whose axis lies nearest to that of HSE06's largest. DD-PBE0 has nearly HSE06's share of exact exchange in this host, so their agreement is little test.", "DD-PBE0": {"overlap_of_the_atoms'_spins": 0.99, "shells_with_the_same_sign_of_a": "8 of 8", "same_strongest_shell": true, "mean_change_in_the_largest_principal_value_percent": 2}, "r²SCAN": {"overlap_of_the_atoms'_spins": 0.95, "shells_with_the_same_sign_of_a": "8 of 8", "same_strongest_shell": false, "mean_change_in_the_largest_principal_value_percent": 15}, "PBEsol": {"overlap_of_the_atoms'_spins": 0.87, "shells_with_the_same_sign_of_a": "8 of 8", "same_strongest_shell": false, "mean_change_in_the_largest_principal_value_percent": 23}}, "host_crystal": {"space_group": "P2_1/c", "primitive_cell_Å": ["5.1136 0.0000 -0.0068", "0.0000 5.1816 0.0000", "-0.8647 0.0000 5.2237"], "supercell_matrix": [[-1, 2, -1], [1, 2, 1], [2, -1, -1]], "nearest_image_Å": 12.4}, "run_times": ["a rough start in PBEsol or PBEsol+U, an HSE06 relaxation, and the couplings in HSE06 and then in the three other methods, in VASP (144 atoms): 13,445 s on 16 vCPUs (AMD EPYC)."]}